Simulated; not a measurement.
{"formula": "PrTbYb2S6", "space_group": "P2_1/m", "property": "orbital make-up of the electronic states", "method": {"name": "r²SCAN+rVV10, with Löwdin's projections of the states", "program": "our DFT code", "known_error": "In our tests on 61 crystals, our DFT code and VASP agreed within 0.05 eV on a centre and 1 point on a share nine times in ten, but another choice of orbitals often changes a share by 10 to 60% of itself, and typically moves a centre by 0.1 eV, or by 0.3 for an early metal's d and 0.7 for a metal's p."}, "notes": ["Our DFT code projects the states on free atoms' orbitals, made orthogonal by Löwdin's method, and our own script averages over energy, so counts and shares are approximate.", "A shell's centre is the mean energy of the middle 80% of its filled states, over all its element's atoms, and its marks are the means around their 10% and 90% points. Its count includes its share of the bonds, so a formally empty shell has one too.", "Energies are from the Fermi level, and states are counted down to −12 eV, or −17 for Pr 5d, Tb 5d, Yb 5d and S 3p. A shell may have gaps between its marks, so its centre is a mean and needn't be a level. Weight in a distant band can pull a mark far out, and the centre too.", "Densities of states are of both spins, and are converged to about 5%, except beside narrow peaks and in dips. Those at the Fermi level are averaged over about 0.1 eV, so beside a steep edge they take in its tail.", "The rest of the states lies in shells that aren't named, such as most elements' outer s, or in no orbital, as between the atoms. Most metals' empty p shells aren't projected on, so their neighbours' counts and shares take in part of that weight.", "The d shells of Pr, Tb and Yb are wide enough to take in part of the neighbours' states, so their weight in the filled states and at the Fermi level can be too high.", "These states are calculated without spin–orbit coupling, which would split Yb 4f.", "The remaining notes are on the crystal's structure and ground state.", "Pr and Tb are calculated as trivalent, with their 4f electrons held in the core, so those moments and levels are left out. Their PAW files are pslibrary's, regenerated with an added f projector that was set by agreement with VASP.", "r²SCAN binds trivalent Yb too weakly, by about 0.6 eV for each Yb atom beyond its usual error, and divalent YbCl₂ by 0.4, in our tests against measurement. It also puts Yb's filled 4f levels too high, which narrows the gap of a compound of divalent Yb or closes it.", "r²SCAN+rVV10 can give a metal moments that are too large, or that the real one lacks, and can choose the wrong order."], "caution": "The crystal's structure or ground state is in some doubt; see the notes after the results.", "structure": {"cell": {"a": 10.901, "b": 3.971, "c": 11.274, "beta": 108.56}, "sites": [["Pr", "2e", 0.0537, 0.25, 0.1983], ["Tb", "2e", 0.681, 0.25, 0.0042], ["Yb", "2e", 0.161, 0.25, 0.584], ["Yb", "2e", 0.4451, 0.25, 0.3358], ["S", "2e", 0.1175, 0.25, 0.9613], ["S", "2e", 0.393, 0.25, 0.555], ["S", "2e", 0.4792, 0.25, 0.114], ["S", "2e", 0.7312, 0.25, 0.77], ["S", "2e", 0.8056, 0.25, 0.256], ["S", "2e", 0.9179, 0.25, 0.5941]], "relaxed_in": "r²SCAN+rVV10", "starting_structure": "a calculated one from the Materials Project"}, "values": {"filled_shells": {"Pr 5d": {"electrons_per_atom": 1.8, "centre_eV": null, "lower_mark_eV": null, "upper_mark_eV": -0.9}, "Tb 5d": {"electrons_per_atom": 1.8, "centre_eV": null, "lower_mark_eV": null, "upper_mark_eV": -0.9}, "Yb 5d": {"electrons_per_atom": 1.9, "centre_eV": null, "lower_mark_eV": null, "upper_mark_eV": -1.2}, "Yb 4f": {"electrons_per_atom": 13.3, "centre_eV": -1.66, "lower_mark_eV": -2.4, "upper_mark_eV": -0.9}, "S 3p": {"electrons_per_atom": 4.7, "centre_eV": -2.0, "lower_mark_eV": -3.5, "upper_mark_eV": -0.6}}, "states_at_the_fermi_level_per_eV_per_atom": 0.49, "mean_states_per_eV_per_atom_in_ranges_from_the_fermi_level": {"−1.5 to 0 eV": 1.3, "−0.3 to 0 eV": 0.3, "0 to 0.3 eV": 0.62, "0 to 1.5 eV": 0.13}, "shares_at_the_fermi_level_percent": {"Yb 4f": 74, "S 3p": 23, "Yb 5d": 1, "Pr 5d": 1, "Tb 5d": 1, "the rest": 1}, "states_at_the_fermi_level_per_eV_per_atom_of_its_element": {"Pr 5d": 0.03, "Tb 5d": 0.025, "Yb 5d": 0.026, "Yb 4f": 1.81, "S 3p": 0.18}}, "ground_state": {"method": "r²SCAN+rVV10", "program": "our DFT code", "energy_above_hull_meV_per_atom": 27, "magnetic_order_without_the_4f_moments_of_Pr_and_Tb": "antiferromagnetic"}, "notes_on_the_results": {"notes": ["Part of Pr 5d lies far down, among the s bands, which pull its lower mark down to −10.6 eV, and can pull its centre too, which comes out at −3.09 eV, so neither is given as a value.", "Part of Tb 5d lies far down, among the s bands, which pull its lower mark down to −11.5 eV, and can pull its centre too, which comes out at −3.23 eV, so neither is given as a value.", "Part of Yb 5d lies far down, among the s bands, which pull its lower mark down to −11.9 eV, and can pull its centre too, which comes out at −4.56 eV, so neither is given as a value.", "Within 1.5 eV of the Fermi level the density of states, per eV and atom and averaged over about 0.1 eV, is highest (2.90) at −1.00 eV. It stays above half of that from −1.33 to −0.78 eV. Within 1.5 eV of the Fermi level it is lowest (0.000) at +1.05 eV.", "The remaining notes are on the crystal's structure and ground state.", "The crystal's relaxation moved far from the starting structure.", "Four compounds that might be among its lowest competing phases went uncalculated, so the energy above the hull may be too low.", "With an open 4f shell on Yb, the crystal may really have a gap: in our tests r²SCAN left none in NaYbS₂, to which HSE06 gave 2.2 eV."]}, "run_times": {"this_property": ["Our DFT code, r²SCAN+rVV10 single point with density of states, with its SCF unconverged (40 atoms, 80 k-points, 378-point k-mesh for the density of states, spin-polarised): 24 min on 16 vCPUs (AMD EPYC).", "Our DFT code, r²SCAN+rVV10 single point with density of states (40 atoms, 80 k-points, 378-point k-mesh for the density of states, spin-polarised): 48 min on 32 vCPUs (Intel Xeon).", "Together these used 32 vCPU-hours."]}}